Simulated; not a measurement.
{"formula": "NaTlPo", "space_group": "P4/nmm", "property": "Bader charges", "method": {"name": "r²SCAN+rVV10, with Bader's analysis of the density", "program": "our DFT code", "known_error": "In our tests on over 100 crystals, our DFT code's and VASP's mean charges of an element differed by 0.01 e in the median, and by about 0.3 e at most, in perchlorates, where our DFT code's match a calculation with all the electrons."}, "notes": ["A Bader charge is not an oxidation state: in a salt it's usually smaller, and in an alloy it also counts how the atoms share the space.", "Our own script averages the atoms' charges, and gives any maximum of the density on a bond between two like atoms of a non-metal or metalloid to those atoms.", "The values leave out spin–orbit coupling.", "The remaining notes are on the crystal's structure and ground state.", "Nearly all the compounds of Po from which the hull is built are copies of like elements' compounds, so a missing competing phase is likelier than usual.", "The ground state's two gaps alone don't show whether spin–orbit coupling has inverted the bands.", "Without spin–orbit coupling, the gap in r²SCAN+rVV10 of a compound of Pb, Bi or Po can be far wider than the real one, as it is in PbTe and Bi₂Te₃.", "With spin–orbit coupling a gap in r²SCAN+rVV10 is usually too narrow, unless the bands are inverted, so it needn't be nearer the real one than the gap without."], "structure": {"origin_choice": 2, "cell": {"a": 5.126, "c": 7.626}, "sites": [["Na", "2a", 0.75, 0.25, 0], ["Tl", "2c", 0.25, 0.25, 0.3323], ["Po", "2c", 0.25, 0.25, 0.753]], "relaxed_in": "r²SCAN+rVV10", "starting_structure": "a guess, made by putting other elements into another crystal's structure, with its cell estimated from like compounds, by learned potentials and a fit to DFT's volumes"}, "values": {"mean_charges_e": {"Na": 0.81, "Tl": 0.29, "Po": -1.1}, "mean_basin_volumes_Å3": {"Na": 10.2, "Tl": 36.4, "Po": 53.5}}, "ground_state": {"method": "r²SCAN+rVV10", "program": "our DFT code", "energy_above_hull_meV_per_atom": 23, "magnetic_order": "none"}, "run_times": {"this_property": ["Our DFT code, r²SCAN+rVV10 single point with Bader charges (6 atoms, 192 k-points): 20 s on 4 vCPUs (Intel Xeon)."]}}